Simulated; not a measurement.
{"formula": "SnO2", "space_group": "P4_2/mnm", "property": "point defect", "of": {"defect": "interstitial Na"}, "method": {"name": "r²SCAN supercell at one k-point, searched from several starting structures in PBEsol, corrected for its size, and set against HSE06's band edges, with the energies of the states that are stable or nearly so from a larger supercell of 144 atoms", "program": "VASP 6.6.1, with our DFT code for the band edges and the permittivity, and pydefect 0.10.1 for the correction", "known_error": "This sort of defect wasn't checked systematically, but donors' levels deeper than 0.1 eV were 0.4 eV from measured ones on average, and anion vacancies' 0.6 eV; formation energies were 0.5 eV off for Schottky and Frenkel pairs, nearly all in halides, and a like calculation of neutral oxygen vacancies was 0.8 eV off; those tests had no larger supercell."}, "notes": ["Charges from +1 to −1 were calculated, in a supercell of 72 atoms whose images lie 9.5 Å apart. There, at one mean-value k-point, away from Γ, VASP relaxed eight defect structures with PBEsol, and then, with r²SCAN, the best at each charge that the defect held. A relaxation stops, often at its first step in the second functional, once it is predicted to gain under 4 meV more in the first or 8 meV in the second, and that gain is counted. One that runs out of steps may have up to 50 meV left. The size correction (after Kumagai and Oba) uses a static permittivity of 9.6 to 11.9 by axis.", "Only its likeliest places were calculated, so a lower one may have been missed. Only the nearest neighbours are listed, so longer bonds may be left out. HSE06 often makes so wide a gap too narrow, by a few tenths of an eV or, in the widest, by over 2 eV, so levels may lie further from one edge or both than is given, and one just inside the true gap may be missed. The edges' error also passes into the formation energies of charged states, and of those with a shallow or localised carrier.", "The remaining notes are on the crystal's structure and ground state.", "The gap of an oxide of Zn, Cd, In or tetravalent Sn in r²SCAN is often half the real one."], "structure": {"cell": {"a": 4.76, "c": 3.201}, "sites": [["Sn", "2a", 0, 0, 0], ["O", "4f", 0.3059, 0.3059, 0]], "relaxed_in": "r²SCAN", "starting_structure": "a measured one from the Crystallography Open Database"}, "values": {"host_band_gap_eV": 2.84, "stable_charges": [1, 0], "transition_levels": [{"charges": "+1/0", "above_valence_band_eV": 2.81, "below_conduction_band_eV": 0.02, "kind": "shallow donor"}], "formation_energy_with_fermi_level_at_valence_band_top_eV": {"+1": -0.66, "0": 2.16}, "formation_energy_with_fermi_level_in_mid_gap_eV": 0.76, "growth_for_these_energies": {"favours_the_defect": "most", "chemical_potentials_from_elements_at_0_K_eV": {"Na": -1.57}, "in_equilibrium_with": ["elemental Sn", "solid Na₂SnO₃ from the Materials Project"]}}, "ground_state": {"method": "r²SCAN", "program": "our DFT code", "energy_above_hull_meV_per_atom": 0, "magnetic_order": "none"}, "notes_on_the_results": {"notes": ["Aligned by the mean electrostatic potential, HSE06's valence-band top lies 0.90 eV below r²SCAN's, and its conduction-band bottom 0.15 eV above r²SCAN's, whose gap is 1.80 eV with the supercell's settings. These values leave out spin–orbit coupling, which hardly changes the ground state's gap. Unless it is said below, a deep level stays put while those edges move, so its depth changes by that edge's shift.", "With r²SCAN, VASP also relaxed the states that are stable or nearly so in a larger supercell, of 144 atoms whose images lie 13.5 Å apart, and corrected them likewise. That changed their energies by +0.03 eV at +1. The results include those changes, while the structures and any other state's energy are the first cell's. Counting from the valence-band top, the first cell alone gave (+1/0) shallow, about 0.025 eV from the conduction-band bottom by a hydrogen-like model.", "The level (+1/0) is shallow: no deeper state of its electron was found by a search that began in PBEsol, and a hydrogen-like model with a calculated band mass of 0.22 free-electron masses binds it by roughly 0.025 eV.", "At a charge of +1, it has 6 O at 2.03 to 2.25 Å.", "From its element at 0 K, whatever else that would form, it costs 1.57 eV less.", "O₂ is taken as no richer than at 1000 K and 1 bar, and all else is at 0 K. With the Fermi level less than 0.66 eV above the valence-band top its energy is below zero, so it would form until it had pushed the Fermi level back.", "The functionals r²SCAN and HSE06 agree that this defect can turn positive (a donor level), and that it is stable at a charge of +1 and 0. A level counts here however deep it is, and needn't dope the crystal. The one level that can be compared is (+1/0): r²SCAN and HSE06 make it shallow by the same hydrogen-like model, and differ by under 1% of the gap. These results aren't independent: the hybrid starts from r²SCAN's structures and spins and tries no other charge, and r²SCAN takes HSE06's band edges. The defect wasn't calculated in DD-RSH-CAM.", "Across a series of dopants between the atoms in this crystal, r²SCAN and HSE06 agree on the trend of the levels that both give as values. Among 9 dopants, 13 pairs of those levels have the same charges and lie at least 5% of the gap apart in some functional, and both put 13 of these pairs in the same order. That leaves out any level that one of them doesn't settle, on which they may agree less. On whether a dopant can turn positive, negative, both or neither anywhere in the gap, they agree for 8 of the 8 whose stable charges both give. DD-RSH-CAM has too few of those levels to be compared."]}, "run_times": {"this_property": ["Our DFT code, r²SCAN single point (6 atoms, 175 k-points): 2 s on 4 vCPUs (AMD EPYC).", "Our DFT code, HSE06 single point (6 atoms, 175 k-points): 9 s on 16 vCPUs (AMD EPYC).", "Our DFT code, r²SCAN single point with band energies (6 atoms, 250 k-points, bands at 4 k-points): 5 s on 4 vCPUs (AMD EPYC).", "Our DFT code, r²SCAN DFPT Γ-point phonons, permittivity and Born charges with their ground state (6 atoms, 192 k-points, further k-points of its own for the field's response): 4 s on one H100 GPU.", "pydefect, finite-size charge corrections, 9 runs: 2 s each on 4 vCPUs (Intel Xeon), summing to 18 s.", "Its runs, timed or not, include those on the perfect crystal, and any on an element, but not those behind its hull of competing phases."]}}